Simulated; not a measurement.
{"formula": "Sr2MnCu3As4", "space_group": "P-4m2", "property": "relaxed structure and formation energy", "method": {"name": "r²SCAN", "program": "dft", "known_error": "On magnetic metals in our tests, it missed measured formation enthalpies by 0.08 eV per atom and volumes by 2% on average. Its competing phases and elements may have used any of our builds. Put on one zero, their energies agreed within 0.13 meV per atom in nine of ten, but about one magnetic run in fifty ended in another state."}, "notes": ["A learned potential took the relaxation's first steps, and DFT finished it. No distortion of lower symmetry was looked for, except any that an order of spins or orbitals brings, so the crystal may be unstable against one.", "The hull is built from a list of measured and predicted phases of these elements, in the same method. Most of those were relaxed by a learned potential and then loosely by DFT, which in a few left the potential's cell as it was.", "In our tests the cohesive energies of 22 transition metals missed by 0.4 eV per atom on average, and a compound carries its elements' errors in proportion.", "The states at the Fermi level are averaged over about 0.1 eV.", "A label such as Cu1 counts that element's sites, in the structure's order.", "Our list of phases has no other structure of this formula, so none was compared.", "r²SCAN can give a metal moments that are too large, or that the real one lacks, and can choose the wrong order."], "values": {"formation_energy_eV_per_atom": -0.68, "energy_above_hull_meV_per_atom": 9, "cohesive_energy_eV_per_atom": 3.68, "band_gap_eV": 0.0, "states_at_fermi_level_per_eV_per_atom": 0.14, "unenhanced_sommerfeld_coefficient_mJ_per_K2_per_mol_of_atoms": 0.34, "density_g_per_cm3": 6.24, "volume_Å3_per_atom": 19.16, "magnetic_order": "antiferromagnetic", "kind_of_order_is_decided_in_this_method": true, "net_moment_μB_per_formula_unit": 0.0, "dimensions_of_bonding": 3, "is_polar": false, "nearest_neighbours_Å": {"Cu–As": 2.47, "Mn–As": 2.58, "Sr–As": 3.29}, "neighbours": {"Sr": "8 As (4 at 3.29 and 4 at 3.30 Å) and 4 Cu at 3.30 Å", "Mn": "4 As at 2.58 Å and 4 Cu at 3.06 Å [MnAs₄ tetrahedron, angles 107 to 114°]", "Cu1": "4 As at 2.58 Å and 4 Mn at 3.06 Å [CuAs₄ tetrahedron, angles 107 to 114°]", "Cu2": "5 As (1 at 2.47 and 4 at 2.49 Å) [distorted CuAs₅ square pyramid]", "As1 and As2": "4 Cu at 2.49 Å and 4 Sr at 3.29 Å", "As3": "3 Cu (1 at 2.47 and 2 at 2.58 Å), 2 Mn at 2.58 Å and 4 Sr at 3.30 Å"}, "shortest_distances_of_other_pairs_Å": {"Sr–Mn": 3.42, "Cu–Cu": 3.94}, "lowest_mixture_of_other_formulas": [{"formula": "SrCu2As2", "space_group": "P4/nmm", "share_of_atoms": 0.75, "formation_energy_eV_per_atom": -0.609, "structure_is_by_analogy": true}, {"formula": "SrMn2As2", "space_group": "P-3m1", "share_of_atoms": 0.25, "formation_energy_eV_per_atom": -0.929, "structure_is_from": "the Materials Project"}], "energy_above_that_mixture_meV_per_atom": 9}, "structure": {"cell": {"a": 4.327, "c": 10.232}, "sites": [["Sr", "2g", 0, 0.5, 0.2583], ["Mn", "1a", 0, 0, 0], ["Cu", "1b", 0.5, 0.5, 0], ["Cu", "2g", 0, 0.5, 0.6214], ["As", "1c", 0.5, 0.5, 0.5], ["As", "1d", 0, 0, 0.5], ["As", "2g", 0, 0.5, 0.8631]], "relaxed_in": "r²SCAN", "before_relaxation": {"source": "a calculated one from the Alexandria database", "space_group": "P-4m2", "cell": {"a": 4.379, "c": 10.212}, "sites": [["Sr", "2g", 0, 0.5, 0.2597], ["Mn", "1a", 0, 0, 0], ["Cu", "1b", 0.5, 0.5, 0], ["Cu", "2g", 0, 0.5, 0.6217], ["As", "1c", 0.5, 0.5, 0.5], ["As", "1d", 0, 0, 0.5], ["As", "2g", 0, 0.5, 0.8655]]}}, "notes_on_the_results": {"notes": ["Through its 8 As, Sr shares faces with 4 Sr and 5 Cu, edges with 4 Sr, 2 Mn and 2 Cu, and corners with 4 Sr, 4 Mn and 8 Cu. Through its 4 As, Mn shares edges with 4 Sr and 4 Cu, and corners with 8 Sr, 4 Mn (Mn–As–Mn 114°) and 4 Cu. Through its 4 As, Cu1 shares edges with 4 Sr and 4 Mn, and corners with 8 Sr and 8 Cu (Cu–As–Cu 114 to 123°). Through its 5 As, Cu2 shares faces with 5 Sr, edges with 4 Cu, and corners with 4 Sr, 2 Mn and 6 Cu (Cu–As–Cu 120 to 123°).", "The formation energy is relative to fcc Sr (ferromagnetic in r²SCAN, unlike the real metal; the moments lower that metal by about 8 meV per Sr atom), antiferromagnetic δ-Mn (lower in r²SCAN than its usual form), fcc Cu and black As (not its usual form).", "Its electrons could fill whole bands, but these overlap the next by at least 1.56 eV."]}, "run_times": {"relaxation_and_ground_state": ["The learned potential PET-OMat, first guess at the structure, which DFT may not use (10 atoms): 13 s on 4 vCPUs (AMD EPYC).", "r²SCAN single point, 2 runs (10 atoms, spin-polarised): 12 s (64 k-points) and 27 s (256 k-points, light settings) on 4 vCPUs (AMD EPYC).", "r²SCAN single point, 7 runs (spin-polarised): from 18 s (20 atoms, 128 k-points, light settings) to 36 s (20 atoms, 243 k-points) on 16 vCPUs (AMD EPYC), summing to 3.0 min.", "r²SCAN relaxation, 2 runs (spin-polarised): 26 s (10 atoms, 196 k-points, 6 steps) and 37 s (20 atoms, 100 k-points, 5 steps) on 16 vCPUs (AMD EPYC).", "r²SCAN single point with band energies (20 atoms, 243 k-points, bands at 65 k-points, spin-polarised): 81 s on 16 vCPUs (AMD EPYC).", "Together these used 90 vCPU-minutes."]}}